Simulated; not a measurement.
{"formula": "Zr6PtSb2", "space_group": "P-62m", "property": "relaxed structure and formation energy", "method": {"name": "r²SCAN", "program": "dft", "known_error": "On compounds other than oxides and halides in our tests, it missed measured formation enthalpies by 0.06 eV per atom and volumes by 1.6% on average."}, "notes": ["A learned potential took the relaxation's first steps, and DFT finished it. No distortion of lower symmetry was looked for, except any that an order of spins or orbitals brings, so the crystal may be unstable against one.", "The values with spin–orbit coupling rest on a further run, with no atom moved. All the others leave it out.", "The hull is built from a list of measured and predicted phases of these elements, in the same method. Most of those were relaxed by a learned potential and then loosely by DFT, which in a few left the potential's cell as it was.", "In our tests the cohesive energies of 22 transition metals missed by 0.4 eV per atom on average, and a compound carries its elements' errors in proportion.", "The states at the Fermi level are averaged over about 0.1 eV.", "A label such as Zr1 counts that element's sites, in the structure's order.", "The formation energy is relative to ω-Zr (lower in r²SCAN than its usual form), fcc Pt and rhombohedral Sb.", "Our list of phases has no other structure of this formula, so none was compared."], "structure": {"cell": {"a": 7.847, "c": 3.715}, "sites": [["Zr", "3f", 0.4058, 0, 0], ["Zr", "3g", 0.7498, 0, 0.5], ["Pt", "1a", 0, 0, 0], ["Sb", "2d", "1/3", "2/3", 0.5]], "relaxed_in": "r²SCAN", "before_relaxation": {"source": "a calculated one from the Materials Project", "space_group": "P-62m", "cell": {"a": 7.857, "c": 3.713}, "sites": [["Zr", "3f", 0.4051, 0, 0], ["Zr", "3g", 0.75, 0, 0.5], ["Pt", "1a", 0, 0, 0], ["Sb", "2d", "1/3", "2/3", 0.5]]}}, "values": {"formation_energy_eV_per_atom": -0.819, "energy_above_hull_meV_per_atom": 0, "cohesive_energy_eV_per_atom": 5.81, "band_gap_eV": 0.0, "states_at_fermi_level_per_eV_per_atom": 0.65, "unenhanced_sommerfeld_coefficient_mJ_per_K2_per_mol_of_atoms": 1.53, "density_g_per_cm3": 8.26, "volume_Å3_per_atom": 22.01, "magnetic_order": "none", "formation_energy_with_spin_orbit_eV_per_atom": -0.822, "band_gap_with_spin_orbit_eV": 0.0, "states_at_fermi_level_with_spin_orbit_per_eV_per_atom": 0.64, "dimensions_of_bonding": 3, "is_polar": false, "nearest_neighbours_Å": {"Zr–Pt": 2.7, "Zr–Sb": 3.0}, "neighbours": {"Zr1": "4 Sb at 3.02 Å, 1 Pt at 3.18 Å and 8 Zr (2 at 3.28, 4 at 3.35 and 2 at 3.71 Å)", "Zr2": "2 Pt at 2.70 Å (87° apart), 2 Sb at 3.00 Å and 10 Zr at 3.28 to 3.71 Å", "Pt": "9 Zr (6 at 2.70 and 3 at 3.18 Å)", "Sb": "9 Zr (3 at 3.00 and 6 at 3.02 Å)"}, "shortest_distances_of_other_pairs_Å": {"Pt–Pt": 3.71, "Sb–Sb": 3.71}, "lowest_mixture_of_other_formulas": [{"formula": "Zr3Sb", "space_group": "I-4", "share_of_atoms": 0.444, "formation_energy_eV_per_atom": -0.577, "structure_is_from": "the Materials Project"}, {"formula": "Zr2Sb", "space_group": "I4/mmm", "share_of_atoms": 0.333, "formation_energy_eV_per_atom": -0.745, "structure_is_from": "the Materials Project"}, {"formula": "ZrPt", "space_group": "Cmcm", "share_of_atoms": 0.222, "formation_energy_eV_per_atom": -1.207, "structure_is_from": "the Materials Project"}], "energy_above_that_mixture_meV_per_atom": -46}, "notes_on_the_results": {"notes": ["The relaxed crystal is itself among the listed phases, one from the Materials Project, and the Materials Project or the COD lists a sample in its space group.", "No lower state came from starting with parallel spins."]}, "run_times": {"relaxation_and_ground_state": ["r²SCAN single point, 5 runs (9 atoms): from 6 s (250 k-points, light settings) to 44 s (250 k-points, spin-polarised, light settings) on 4 vCPUs (AMD EPYC), summing to 1.7 min.", "r²SCAN relaxation (9 atoms, 250 k-points, 5 steps): 46 s on 4 vCPUs (AMD EPYC).", "r²SCAN single point with band energies (9 atoms, 275 k-points, bands at 132 k-points): 10 s on 16 vCPUs (AMD EPYC).", "r²SCAN single point with density of states (9 atoms, 128 k-points, 1,024-point k-mesh for the density of states): 16 s on 4 vCPUs (AMD EPYC).", "r²SCAN+SOC single point with density of states (9 atoms, 128 k-points, 1,024-point k-mesh for the density of states): 84 s on 16 vCPUs (Intel Xeon).", "Together these used 36 vCPU-minutes."]}}